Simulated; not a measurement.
{"formula": "BaMgTe2O7", "space_group": "Ama2", "property": "point defect", "of": {"defect": "N on O's site", "site": ["O", "4b", 0.25, 0.4857, 0.9641]}, "method": {"name": "DD-RSH-CAM supercell at one k-point, with the atoms held where r²SCAN left them after a search in PBEsol, and corrected for its size", "program": "VASP 6.6.1, with our DFT code for the band gap and the permittivities, and pydefect 0.10.1 for the correction", "known_error": "Four deep acceptors' levels were 0.4 to 1.2 eV deeper than measured."}, "notes": ["Only the nearest neighbours are listed, so longer bonds may be left out.", "The remaining notes are on the crystal's structure and ground state.", "The gap in r²SCAN is typically 20 to 30% too narrow, by our tests."], "caution": "Some of these results are doubtful; see the notes after them.", "structure": {"cell": {"a": 5.579, "b": 15.279, "c": 7.324}, "sites": [["Ba", "4b", 0.25, 0.2088, 0], ["Mg", "4b", 0.25, 0.1175, 0.4856], ["Te", "4b", 0.25, 0.4221, 0.7383], ["Te", "4b", 0.25, 0.4263, 0.2553], ["O", "4a", 0, 0, 0.125], ["O", "4b", 0.25, 0.364, 0.4975], ["O", "4b", 0.25, 0.4857, 0.9641], ["O", "8c", 0.0057, 0.1439, 0.6879], ["O", "8c", 0.0061, 0.3444, 0.8089]], "relaxed_in": "r²SCAN", "starting_structure": "a measured one from the Crystallography Open Database"}, "values": {"host_band_gap_eV": 5.3, "stable_charges": [3, 2, 1, 0, -1], "transition_levels": [{"charges": "+3/+2", "above_valence_band_eV": 1.92, "below_conduction_band_eV": 3.38}, {"charges": "+2/+1", "above_valence_band_eV": 2.04, "below_conduction_band_eV": 3.26}, {"charges": "+1/0", "above_valence_band_eV": 2.43, "below_conduction_band_eV": 2.87}, {"charges": "0/-1", "above_valence_band_eV": 3.14, "below_conduction_band_eV": 2.16}]}, "ground_state": {"method": "r²SCAN", "program": "our DFT code", "energy_above_hull_meV_per_atom": 0, "magnetic_order": "none"}, "notes_on_the_results": {"notes": ["Charges from +3 to −1 were calculated, in a supercell of 88 atoms whose images lie 10.1 Å apart. There, at one mean-value k-point, away from Γ, VASP relaxed 17 defect structures with PBEsol, and then, with r²SCAN, the best at each charge that the defect held. A relaxation stops, often at its first step in the second functional, once it is predicted to gain under 4 meV more in the first or 8 meV in the second, and that gain is counted. One that runs out of steps may have up to 50 meV left. The size correction (after Kumagai and Oba) uses a static permittivity of 9.1 to 18.9 by axis. Of three sites it is on the one that is lowest at a charge of −1, by 0.65 and 1.04 eV in PBEsol. Its other charges were started only there, and on another site its levels may differ. Of the five sites that O has, only three were calculated.", "VASP then ran DD-RSH-CAM on five of the defect's structures and on the perfect cell, with the atoms held. Those are the states that were stable in r²SCAN or might become so, and the hybrid hasn't tested any other charge. The valence-band top is the perfect cell's highest level, moved by r²SCAN's step from its k-point to the true top, and the gap of 5.3 eV is DD-RSH-CAM's by our DFT code. These values leave out spin–orbit coupling, which hardly changes the ground state's gap. DD-RSH-CAM's share of exact exchange falls from 100% at short range to 27% at long range, which is the inverse of the crystal's electronic permittivity, and is half way between at 0.3 Å.", "As the Fermi level rises through the gap, the defect's charge goes from +3 to +2, then +1, then 0, then −1. (+3/+2) lies 1.92 eV above the valence-band top and 3.38 eV below the conduction-band bottom. (+2/+1) lies 2.04 eV above the valence-band top and 3.26 eV below the conduction-band bottom. (+1/0) lies 2.43 eV above the valence-band top and 2.87 eV below the conduction-band bottom. (0/−1) lies 3.14 eV above the valence-band top and 2.16 eV below the conduction-band bottom.", "Counting from the valence-band top, the study from r²SCAN's energies, in HSE06's gap of 3.8 eV, has (+3/+2) at 0.98 eV; (+2/+1) at 1.03 eV; (+1/0) at 1.72 eV; (0/−1) at 2.18 eV. That puts (+3/+2) 2.83 eV, (+2/+1) 2.79 eV, (+1/0) 2.09 eV and (0/−1) 1.63 eV below HSE06's conduction-band bottom.", "At a charge of −1, it has 2 Te at 1.94 to 2.02 Å and 1 Mg at 2.05 Å, where O had 2 Te at 1.92 to 2.32 Å and 1 Mg at 2.02 Å. At a charge of 0, with one unpaired electron and 78% of the atoms' spin on one N, it has 2 Te at 2.00 to 2.26 Å and 1 Mg at 2.09 Å, where O had 2 Te at 1.92 to 2.32 Å and 1 Mg at 2.02 Å. At a charge of +1, it has 1 O at 1.44 Å, 1 Te at 2.09 Å and 1 Mg at 2.11 Å, where O had 2 Te at 1.92 to 2.32 Å and 1 Mg at 2.02 Å (of which 1 Te is now 2.53 Å away), and lies 0.6 Å off the site, and one O atom has moved 0.8 Å towards the defect's site. At a charge of +2, with one unpaired electron and 68% of the atoms' spin on one N, it has 1 O at 1.33 Å and 1 Mg at 2.16 Å, where O had 2 Te at 1.92 to 2.32 Å and 1 Mg at 2.02 Å (of which 2 Te are now 2.18 to 2.78 Å away), and lies 0.7 Å off the site, and one O atom has moved 0.8 Å towards the defect's site. At a charge of +3, it has 2 O at 1.40 Å, where O had 2 Te at 1.92 to 2.32 Å and 1 Mg at 2.02 Å (of which 1 Mg is now 2.24 Å away and 2 Te are now 2.26 to 3.26 Å away), and lies 1.2 Å off the site, and one O atom has moved 0.9 Å towards the defect's site.", "At a charge of 0, DD-RSH-CAM leaves a force of 0.9 eV/Å, net of any in the perfect cell, on an atom, so that state might gain up to some tenths of an eV by relaxing.", "The charge +2 is stable by only 0.06 eV, which is within this method's error, so it may not be stable at all. In our tests on nine oxides of Zn, Cd or main-group metals, DD-RSH-CAM's gap was always wider than the measured one, by 0.7 eV on average. So this gap may be too wide, and levels may lie nearer one edge or both than is given."]}, "run_times": {"this_property": ["Our DFT code, r²SCAN DFPT permittivity and Born charges with their ground state (22 atoms, 48 k-points, further k-points of its own for the field's response): 36 s on 16 vCPUs (AMD EPYC).", "Our DFT code, RPA@r²SCAN dielectric matrix at one q-point with its ground state (22 atoms, 4 k-points, 1,302 empty bands, 150 eV screening cutoff): 49 s on 16 vCPUs (AMD EPYC).", "Our DFT code, DD-RSH-CAM single point (22 atoms, 36 k-points): 87 s on 16 vCPUs (AMD EPYC).", "Our DFT code, DD-RSH-CAM's screened stand-in single point with band energies (22 atoms, 36 k-points, bands at 1 k-point): 2.1 min on 16 vCPUs (AMD EPYC).", "Our DFT code, r²SCAN single point (22 atoms, 36 k-points): 17 s on 4 vCPUs (AMD EPYC).", "Our DFT code, HSE06 single point with band energies (22 atoms, 36 k-points, bands at 1 k-point): 2.0 min on 16 vCPUs (AMD EPYC).", "Our DFT code, r²SCAN single point with band energies (22 atoms, 64 k-points, bands at 4 k-points): 23 s on 4 vCPUs (AMD EPYC).", "Our DFT code, r²SCAN DFPT Γ-point phonons, permittivity and Born charges with their ground state (22 atoms, 48 k-points, further k-points of its own for the field's response): 2.4 min on 16 vCPUs (AMD EPYC).", "pydefect, finite-size charge corrections, 22 runs: 2 to 4 s each on 4 vCPUs (AMD EPYC), summing to 57 s.", "Its runs, timed or not, include those on the perfect crystal, and the semilocal search for the defect's structures."]}}